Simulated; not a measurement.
{"formula": "Y2AgF7", "space_group": "R-3m", "property": "lattice thermal conductivity", "of": {"temperature_K": 300}, "method": {"name": "the phonons' Boltzmann equation with three-phonon, four-phonon and isotope scattering, and wave-like tunnelling between branches, on forces from r²SCAN", "program": "The DFT code, phono3py 4.13 and FourPhonon 1.3, with our own scripts for the force constants", "known_error": "In our tests near 300 K, some in PBEsol, crystals that were too anharmonic for this method or had imaginary modes came out at 0.3 to 4 times the measured value."}, "notes": ["The crystal is taken as perfectly ordered, and any mixing of its elements on one kind of site, as in a solid solution, would usually lower the conductivity, and greatly if their masses differ widely.", "An element's sites are numbered in the order in which the structure lists them.", "Wavevectors q are in the reciprocal axes of the conventional cell.", "The remaining notes are on the crystal's structure and ground state.", "r²SCAN puts Cu's and Ag's filled d levels too high, so such a compound's gap is typically 1 to 2 eV too narrow, and can close."], "caution": "Some of these results are doubtful; see the notes after them.", "structure": {"cell": {"a": 3.937, "c": 32.615}, "sites": [["Ag", "3a", 0, 0, 0], ["Y", "6c", 0, 0, 0.4331], ["F", "3b", 0, 0, 0.5], ["F", "6c", 0, 0, 0.0848], ["F", "6c", 0, 0, 0.2194], ["F", "6c", 0, 0, 0.3672]], "relaxed_in": "r²SCAN", "starting_structure": "a calculated one, made by putting other elements into a structure from the Materials Project or the Crystallography Open Database and relaxing it with the learned potential PET-OMat"}, "values": {"conductivity_W_per_m_K": null}, "ground_state": {"method": "r²SCAN", "program": "dft", "energy_above_hull_meV_per_atom": 64, "magnetic_order": "none"}, "notes_on_the_results": {"notes": ["The conductivity isn't settled, since at 300 K the calculated widths of its phonons are on average 8.7% of their frequencies, and we trust this perturbation theory only up to 8%. The fitted force constants give no imaginary phonon.", "The solution itself came to 1.59 W/(m K), as a mean over directions. That and the figures below may be far off, and count as no values. In our tests, crystals that were too anharmonic mostly came out at 0.4 to 0.9 times their measured conductivities, but CuI at 4 times. The force constants were fitted to the forces in 96 randomly displaced supercells, with Born charges found by perturbation theory with r²SCAN.", "By direction, the solution came to 1.78 W/(m K) in the plane of a and b, and 1.20 along c.", "The heat capacity is 2.50 MJ/(m³ K). In displacements as large as classical thermal motion's, the cubic forces are 21% of the harmonic ones. The strongest bonds set that figure, which says little of a loosely held atom. Over all the modes, most of which carry little heat, the phonons' widths are on average 8.7% of their frequencies. Four-phonon collisions make 18% of the scattering of those that carry the heat.", "Half of the heat is carried by phonons below 66 cm⁻¹, and nine tenths below 289, in a spectrum that reaches 576. Half is carried by free paths of over 3.1 nm, in modes that hold 2.4% of the heat capacity. Half is carried by phonons that are faster than 2.2 km/s, and half by those that live longer than 1.3 ps. These medians follow whichever modes still carry the heat, so more scattering can raise them.", "By frequency, in steps of 50 cm⁻¹ from zero, the shares of the heat are 38, 24, 15, 6, 4, 3, 3 and 4%, with 3% above 400. By branch, counted from the lowest at each wavevector, the first 6 carry 16, 17, 11, 7, 5 and 5%, and the other 24 together 38%.", "These are the 8 modes with the largest shares of the heat on this mesh of 1,089 wavevectors, each with its number of equivalent wavevectors, its frequency, speed and lifetime, and their joint share: branch 2 at q = (1/11, 0, 0), ×6, 26 cm⁻¹, 2.7 km/s, 16 ps, 3.5%; branch 2 at q = (1/11, 0, 1/3), ×6, 26 cm⁻¹, 2.5 km/s, 15 ps, 2.7%; branch 2 at q = (0, 1/11, 1/3), ×6, 28 cm⁻¹, 2.7 km/s, 13 ps, 2.5%; branch 1 at q = (0, 1/11, 1/3), ×6, 23 cm⁻¹, 2.6 km/s, 12 ps, 2.3%; branch 3 at q = (0, 0, 1/3), ×2, 17 cm⁻¹, 5.1 km/s, 26 ps, 2.0%; branch 1 at q = (1/11, 0, 1/3), ×6, 22 cm⁻¹, 2.5 km/s, 12 ps, 2.0%; branch 1 at q = (1/11, 0, 0), ×6, 18 cm⁻¹, 2.0 km/s, 14 ps, 1.7%; branch 3 at q = (1/11, 0, 0), ×6, 43 cm⁻¹, 3.3 km/s, 4.5 ps, 1.5%. The modes nearest Γ also stand for the longer waves that the mesh misses, so their shares, and those of the lowest frequencies, depend on the mesh. The four-phonon rates are sampled at random, so the lifetime and share of a mode that is scattered mostly that way can be far off.", "It would be 17% higher without four-phonon scattering, the same with one isotope of each element, and the same by relaxation times, which treat every collision as resisting the flow. Tunnelling between modes gives 30% of it, or 0.48 W/(m K), which is left out of the shares of the heat above. Our own correction for the longest sound waves, which phono3py's mesh samples poorly, gives 5% of the conductivity. In grains of 100 nm, whose walls scatter every phonon, it is 1.47 W/(m K), or 92% as much. That includes 0.48 W/(m K) of tunnelling, which was calculated again with the walls' scattering added to the modes' widths. Of the heat in those grains, tunnelling aside, half is carried below 76 cm⁻¹ and nine tenths below 323, and the lowest three branches carry 39%. With tunnelling, the conductivity within such a grain is 1.67 W/(m K) along a, 1.67 along b and 1.08 along c. Tunnelling isn't calculated again for the mean values without four-phonon scattering and with one isotope of each element, but is held at 0.48 W/(m K).", "By the fitted force constants, the lowest optical mode at Γ is 44 cm⁻¹, moving the atoms mostly perpendicular to c, with 71% of its kinetic energy on Y and 29% on F (12% on F2 and 12% on F3); and the lowest mode of the waves that double the cell, at q = (0, 0, 3/2), is 29 cm⁻¹, moving the atoms mostly perpendicular to c, with 38% of its kinetic energy on Ag, 37% on Y and 24% on F (10% on F4). Under 40 cm⁻¹ the fit can be off by tens of cm⁻¹, and can hide a weak instability. A mode can be low because its atoms are heavy, so these shares needn't show which atom is held most loosely.", "At 300 K its phonons are strongly damped. Heat then also shifts their frequencies, which is left out, and can change the value by a third or more.", "A separate calculation of its harmonic spectrum, by frozen waves, found no imaginary mode at its own wavevectors."]}, "run_times": {"this_property": ["Drawing of randomly displaced supercells: 1 s on 4 vCPUs (AMD EPYC).", "r²SCAN single point, 38 runs (50 atoms): from 7 s to 11 s (both of those: 8 k-points) on 16 vCPUs (AMD EPYC), summing to 5.8 min.", "r²SCAN single point, 62 runs: from 10 s (30 atoms, 2×2×2 k-mesh) to 22 s (40 atoms, 2×2×2 k-mesh) on 4 vCPUs (AMD EPYC), summing to 17 min.", "r²SCAN DFPT permittivity and Born charges with their ground state (10 atoms, 100 k-points, further k-points of its own for the field's response): 14 s on 16 vCPUs (AMD EPYC).", "phono3py and FourPhonon, phonon Boltzmann transport with three-phonon scattering and randomly sampled four-phonon processes, after a fit of force constants to given forces (10 atoms, 1,089 three-phonon q-points): 4.4 min on 16 vCPUs (AMD EPYC).", "Together these used 3.9 vCPU-hours."]}}